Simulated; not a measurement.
{"formula": "Rb2Zn2TeO6", "space_group": "C2/m", "property": "effective masses", "method": {"name": "r²SCAN without spin–orbit coupling or phonons, as the bare bands' conductivity masses, averaged over each edge's carriers at 300 K", "program": "The DFT code and BoltzTraP2 26.3.1", "known_error": "We have no test on bands as narrow as its holes', whose masses depend strongly on the functional, and whose real carriers often hop as small polarons, while in our tests the electrons' masses of 12 semiconductors were 8% off HSE06's."}, "notes": ["A carrier's mass is the harmonic mean over directions.", "The distance to the next band is the least at one k-point, among the states within 0.1 eV of the edge.", "Coordinates of k are in the reciprocal axes of the conventional cell.", "The remaining notes are on the crystal's structure and ground state.", "The gap in r²SCAN is typically 20 to 30% too narrow, by our tests."], "structure": {"cell": {"a": 5.446, "b": 9.248, "c": 6.854, "beta": 108.75}, "sites": [["Rb", "4g", 0, 0.1726, 0], ["Zn", "4h", 0, 0.3342, 0.5], ["Te", "2c", 0, 0, 0.5], ["O", "4i", 0.2432, 0, 0.3433], ["O", "8j", 0.2118, 0.1537, 0.6656]], "relaxed_in": "r²SCAN", "starting_structure": "a calculated one from the Alexandria database"}, "values": {"electron_mass_mₑ": 0.4, "electron_masses_by_direction_mₑ": {"at 6° from the normal to the ab plane": 0.51, "across that direction": 0.37}, "electron_density_of_states_mass_mₑ": 0.4, "effective_density_of_conduction_states_at_300_K_per_cm3": 6.4e+18, "conduction_bottom_at": "Γ", "distance_to_the_next_conduction_band_eV": 2.66, "hole_mass_mₑ": 3.4, "hole_masses_by_direction_mₑ": {"along b": 1.4, "at 6° from a": 6.7, "at 6° from the normal to the ab plane": 38}, "hole_density_of_states_mass_mₑ": 8.2, "effective_density_of_valence_states_at_300_K_per_cm3": 5.9e+20, "valence_top_at": "near k = (0.23, 1, −0.19)", "distance_to_the_next_valence_band_eV": 0.21}, "ground_state": {"method": "r²SCAN", "program": "dft", "energy_above_hull_meV_per_atom": 25, "magnetic_order": "none"}, "run_times": {"this_property": ["r²SCAN single point with band energies, 2 runs (11 atoms, 63 k-points): 8 s (bands at 1 k-point) and 11 s (bands at 88 k-points) on 4 vCPUs (Intel Xeon).", "r²SCAN single point with band energies, 4 runs (11 atoms, 63 k-points): from 11 s to 19 s (both of those: bands at 320 k-points) on 16 vCPUs (Intel Xeon), summing to 61 s.", "BoltzTraP2, band interpolation and Boltzmann transport (11 atoms, 4 bands, 604 irreducible k-points): 7 s on 4 vCPUs (AMD EPYC).", "Together these used 18 vCPU-minutes."]}}